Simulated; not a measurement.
{"material": "amorphous ZrO₂ on Si", "family": "amorphous oxides melted in DFT on cubic channels", "design": {"channel": "Si", "host": "Zr", "guest": null, "share": 0.5, "nitrogen": 0}, "what": "one periodic stack of amorphous ZrO₂ and Si(001), with two interfaces", "formula": "Zr37O90Si88", "method": "A stack is periodic, with two abrupt interfaces on Si(001), and has no native oxide, interlayer, hydrogen or fixed charge. The insulator has just enough extra anions to take the electrons of the faces' cut bonds. The insulator was first melted and quenched between the faces by the learned potential PET-MAD. It was melted again by Langevin dynamics in r²SCAN (420 eV, Γ point, steps of 3 fs, every mass set to 25 u), for 3.6 ps at 4500 K, and cooled over 8.1 ps. The channel was held as the potential had left it, and its outer three planes were freed below 1100 K. Then r²SCAN relaxed it for up to about eight steps at one k-point, with the channel's inner planes held, and lined up the two sides by the potentials at their atoms. The insulator's edges are medians over 6 cells of the glass alone, which PET-MAD quenched and r²SCAN relaxed. They are from PBE0 with 1/ε∞ of exact exchange, in one snapshot of PET-MAD's zero-point and 300 K vibrations. The channel's edges are HSE06's at r²SCAN's lattice, with the valence edge raised as spin–orbit coupling raises r²SCAN's. The code is our DFT code, but for the channel's lattice and spin–orbit shift and the glass's ε∞, which are VASP's.", "check_against_measurements": {"summary": "This method failed its check, on eight pairs whose measured values were already known, all by internal photoemission in one group. The insulator's conduction edge over the channel's valence edge was 0.46 eV off about its mean miss (root mean square), where 0.35 was asked. The same stacks gave about 0.6 without the DFT melt, and one value for every pair would give 0.22. The edge lay 0.4 eV too low on silicon, on average, with ZrO₂'s 0.9 eV too low, and 0.4 eV too high on Ge and GaAs. Barriers for holes weren't scored. The channel's gap, which the barrier for electrons subtracts, is unchecked, as are the density, the permittivity and the bonds.", "properties": {}}, "caveats": ["The channel's faces keep much of the shape that the potential gave them. In trials, about three quarters of silicon's bonds to the insulator outlasted the DFT melt, and a third of Ge's and GaAs's. A silica-rich glass may melt only in part, as half or more of a silica layer's bonds outlasted it too.", "A stack has a gap if r²SCAN gives it over 0.3 eV at its one k-point. The others are averaged in, and the mean is unsound if they are the majority.", "By our own rule, a cell is partly crystallised if its cations' strongest Bragg peak is over half a perfect crystal's. Glassy ones have 0.15 to 0.4 of it, and some lie between.", "The hybrid's gaps of these glasses can miss those of real films by about 2 eV either way. Silica's is 9.9 eV against a measured 8.9 (Afanas'ev and Stesmans, 2000)."], "against_photoemission": "In this design's mean, the insulator's conduction edge over the channel's valence edge is 0.56 eV below the median of 3 series of measurements (whose values span 1.0 eV), and the barrier for holes is 0.21 eV above the median of 3 series of measurements (whose values span 0.6 eV). Without the DFT melt, the insulator's conduction edge over the channel's valence edge is 0.84 eV below the median of 3 series of measurements (whose values span 1.0 eV), and the barrier for holes is 0.49 eV above the median of 3 series of measurements (whose values span 0.6 eV).", "this_stack": {"electron_barrier_ev": 0.937, "hole_barrier_ev": 3.394, "r2scan_gap_at_one_k_point_ev": 1.328}, "mean_of_all_stacks": {"electron_barrier_ev": 1.119, "hole_barrier_ev": 3.212, "percent_with_a_gap": 100.0}, "partly_crystallised": false, "strongest_bragg_peak_of_the_cations": 0.27, "mean_atom_of_the_channel_faces": {"bonds_to_insulator_anions": 2.0, "bonds_to_insulator_cations": 0.0, "bonds_along_the_face": 0.0, "share_with_under_four_bonds": 0.0}, "largest_force_left_ev_angstrom": 0.215, "without_the_dft_melt": {"electron_barrier_ev": null, "hole_barrier_ev": null, "why_null": "On silicon, melts by this potential put the conduction edges of Al₂O₃, AlN and ZrO₂ 0.9 to 1.7 eV below those from internal photoemission, so such melts' barriers are left null where the cations are mostly Al or mostly Zr."}, "share_of_face_bonds_that_outlasted_the_dft_melt": 0.84, "share_of_insulator_bonds_that_outlasted_it": 0.2, "oxygen_oxygen_bonds": 0, "structure_from_learned_potential": {"lattice_angstrom": [[10.88, 0.0, 0.0], [0.0, 10.88, 0.0], [0.0, 0.0, 30.318]], "sites_fractional": [["Si", 0.0072, 0.9616, 0.4529], ["Si", 0.27, 0.266, 0.4479], ["Si", 0.0338, 0.5056, 0.4468], ["Si", 0.2353, 0.7282, 0.4402], ["Si", 0.5042, 0.014, 0.4469], ["Si", 0.7188, 0.2129, 0.4513], ["Si", 0.4883, 0.4661, 0.4508], ["Si", 0.7832, 0.765, 0.455], ["Si", 0.131, 0.367, 0.4008], ["Si", 0.3739, 0.1251, 0.4015], ["Si", 0.1257, 0.8685, 0.3982], ["Si", 0.3875, 0.6162, 0.4047], ["Si", 0.6276, 0.3629, 0.4043], ["Si", 0.8829, 0.1146, 0.4117], ["Si", 0.6298, 0.8687, 0.4092], ["Si", 0.8758, 0.6168, 0.4077], ["Si", 0.9947, 0.2436, 0.361], ["Si", 0.2496, 0.0005, 0.3576], ["Si", 0.9942, 0.7418, 0.3582], ["Si", 0.2535, 0.5006, 0.3583], ["Si", 0.4987, 0.2501, 0.3576], ["Si", 0.7525, 0.998, 0.3623], ["Si", 0.5048, 0.7503, 0.3608], ["Si", 0.7492, 0.497, 0.361], ["Si", 0.125, 0.125, 0.314], ["Si", 0.375, 0.375, 0.314], ["Si", 0.125, 0.625, 0.314], ["Si", 0.375, 0.875, 0.314], ["Si", 0.625, 0.125, 0.314], ["Si", 0.875, 0.375, 0.314], ["Si", 0.625, 0.625, 0.314], ["Si", 0.875, 0.875, 0.314], ["Si", 0.0, 0.0, 0.2691], ["Si", 0.25, 0.25, 0.2691], ["Si", 0.0, 0.5, 0.2691], ["Si", 0.25, 0.75, 0.2691], ["Si", 0.5, 0.0, 0.2691], ["Si", 0.75, 0.25, 0.2691], ["Si", 0.5, 0.5, 0.2691], ["Si", 0.75, 0.75, 0.2691], ["Si", 0.125, 0.375, 0.2243], ["Si", 0.375, 0.125, 0.2243], ["Si", 0.125, 0.875, 0.2243], ["Si", 0.375, 0.625, 0.2243], ["Si", 0.625, 0.375, 0.2243], ["Si", 0.875, 0.125, 0.2243], ["Si", 0.625, 0.875, 0.2243], ["Si", 0.875, 0.625, 0.2243], ["Si", 0.0, 0.25, 0.1794], ["Si", 0.25, 0.0, 0.1794], ["Si", 0.0, 0.75, 0.1794], ["Si", 0.25, 0.5, 0.1794], ["Si", 0.5, 0.25, 0.1794], ["Si", 0.75, 0.0, 0.1794], ["Si", 0.5, 0.75, 0.1794], ["Si", 0.75, 0.5, 0.1794], ["Si", 0.125, 0.125, 0.1346], ["Si", 0.375, 0.375, 0.1346], ["Si", 0.125, 0.625, 0.1346], ["Si", 0.375, 0.875, 0.1346], ["Si", 0.625, 0.125, 0.1346], ["Si", 0.875, 0.375, 0.1346], ["Si", 0.625, 0.625, 0.1346], ["Si", 0.875, 0.875, 0.1346], ["Si", 0.0026, 0.0027, 0.0881], ["Si", 0.2381, 0.2611, 0.0893], ["Si", 0.0004, 0.5032, 0.0875], ["Si", 0.2537, 0.7458, 0.088], ["Si", 0.4969, 0.007, 0.0909], ["Si", 0.7499, 0.249, 0.0884], ["Si", 0.5014, 0.5026, 0.0882], ["Si", 0.746, 0.753, 0.0899], ["Si", 0.1299, 0.3907, 0.0374], ["Si", 0.3656, 0.134, 0.0496], ["Si", 0.1272, 0.8708, 0.0443], ["Si", 0.3856, 0.6303, 0.0393], ["Si", 0.6199, 0.3705, 0.0438], ["Si", 0.8858, 0.1379, 0.0415], ["Si", 0.6276, 0.889, 0.0463], ["Si", 0.8652, 0.6253, 0.0449], ["Si", 0.9742, 0.2956, 0.9932], ["Si", 0.2636, 0.9956, 0.0039], ["Si", 0.9775, 0.7645, 0.0022], ["Si", 0.2928, 0.4852, 0.9907], ["Si", 0.475, 0.258, 0.0007], ["Si", 0.7825, 0.9851, 0.002], ["Si", 0.4862, 0.7944, 0.9986], ["Si", 0.7499, 0.4891, 0.9992], ["O", 0.5246, 0.1588, 0.9644], ["Zr", 0.505, 0.1852, 0.8612], ["O", 0.5877, 0.7346, 0.661], ["O", 0.0866, 0.9862, 0.7478], ["Zr", 0.7756, 0.5497, 0.7751], ["O", 0.8924, 0.3131, 0.6775], ["O", 0.8189, 0.5687, 0.6348], ["O", 0.2229, 0.0068, 0.8243], ["O", 0.0843, 0.5137, 0.5856], ["O", 0.0499, 0.462, 0.4989], ["O", 0.3955, 0.2233, 0.7401], ["O", 0.2113, 0.8329, 0.8999], ["O", 0.1626, 0.9927, 0.6674], ["Zr", 0.2633, 0.104, 0.7168], ["Zr", 0.0254, 0.7847, 0.8934], ["O", 0.8609, 0.0104, 0.8071], ["Zr", 0.9215, 0.4163, 0.6195], ["O", 0.9114, 0.6322, 0.8131], ["Zr", 0.2014, 0.0326, 0.8948], ["Zr", 0.5659, 0.3029, 0.7386], ["O", 0.8, 0.9604, 0.6869], ["Zr", 0.781, 0.1519, 0.6607], ["O", 0.5386, 0.4979, 0.5001], ["O", 0.385, 0.3672, 0.98], ["O", 0.4231, 0.533, 0.6243], ["O", 0.7179, 0.8089, 0.5888], ["O", 0.033, 0.793, 0.6567], ["Zr", 0.3025, 0.3419, 0.7903], ["O", 0.1093, 0.9785, 0.4922], ["O", 0.8473, 0.4696, 0.5572], ["Zr", 0.7706, 0.1799, 0.789], ["Zr", 0.4601, 0.596, 0.8084], ["Zr", 0.7231, 0.796, 0.7102], ["O", 0.3444, 0.2464, 0.8431], ["O", 0.7389, 0.6985, 0.5], ["O", 0.2224, 0.6631, 0.6615], ["O", 0.3978, 0.0454, 0.8966], ["O", 0.2669, 0.5581, 0.945], ["O", 0.6196, 0.0756, 0.6301], ["Zr", 0.7987, 0.6598, 0.5622], ["Zr", 0.0556, 0.6442, 0.7017], ["O", 0.8798, 0.8757, 0.9927], ["Zr", 0.0586, 0.0962, 0.804], ["O", 0.9559, 0.0886, 0.646], ["O", 0.2602, 0.7656, 0.4919], ["O", 0.4695, 0.5959, 0.88], ["Zr", 0.9533, 0.3207, 0.8815], ["O", 0.148, 0.6941, 0.7552], ["Zr", 0.5393, 0.9901, 0.9356], ["O", 0.6436, 0.5599, 0.8245], ["O", 0.8226, 0.4446, 0.8838], ["O", 0.3839, 0.9094, 0.9869], ["O", 0.0914, 0.1659, 0.8645], ["O", 0.054, 0.8383, 0.8222], ["O", 0.9567, 0.5153, 0.7432], ["O", 0.3428, 0.7494, 0.8261], ["O", 0.279, 0.5143, 0.5487], ["Zr", 0.6313, 0.5454, 0.6541], ["O", 0.0141, 0.7148, 0.9538], ["O", 0.8382, 0.831, 0.8707], ["O", 0.6112, 0.1112, 0.4634], ["Zr", 0.1364, 0.1515, 0.6242], ["O", 0.3438, 0.1384, 0.655], ["O", 0.3186, 0.9235, 0.7371], ["O", 0.4454, 0.664, 0.7467], ["O", 0.0049, 0.973, 0.9031], ["Zr", 0.461, 0.5665, 0.5583], ["O", 0.5247, 0.2983, 0.5707], ["Zr", 0.986, 0.9442, 0.6926], ["Zr", 0.1471, 0.351, 0.5437], ["Zr", 0.6947, 0.3584, 0.5528], ["Zr", 0.6448, 0.4969, 0.8916], ["O", 0.7195, 0.7521, 0.7761], ["O", 0.6353, 0.5366, 0.5823], ["O", 0.679, 0.5385, 0.9557], ["O", 0.1741, 0.2076, 0.7682], ["O", 0.1956, 0.0135, 0.5833], ["O", 0.6305, 0.0316, 0.8785], ["Zr", 0.5495, 0.8648, 0.6021], ["Zr", 0.2235, 0.8476, 0.7909], ["O", 0.2866, 0.5152, 0.8262], ["O", 0.0402, 0.3897, 0.8286], ["O", 0.7527, 0.2783, 0.4975], ["O", 0.8928, 0.8675, 0.4652], ["O", 0.2068, 0.0584, 0.9603], ["O", 0.9416, 0.209, 0.7636], ["Zr", 0.1259, 0.644, 0.5311], ["O", 0.0266, 0.2655, 0.5825], ["O", 0.9678, 0.7095, 0.5443], ["O", 0.2485, 0.3124, 0.6016], ["O", 0.7713, 0.284, 0.6068], ["O", 0.21, 0.7784, 0.5686], ["O", 0.1129, 0.6296, 0.8676], ["O", 0.1415, 0.2296, 0.6859], ["O", 0.3733, 0.3713, 0.4582], ["Zr", 0.0894, 0.5507, 0.8047], ["O", 0.7333, 0.3661, 0.7732], ["O", 0.5481, 0.8042, 0.9493], ["O", 0.5873, 0.1825, 0.8017], ["O", 0.703, 0.1705, 0.7228], ["O", 0.4037, 0.9733, 0.4835], ["O", 0.8601, 0.3922, 0.9866], ["O", 0.2113, 0.2362, 0.4966], ["Zr", 0.238, 0.4966, 0.6268], ["O", 0.8351, 0.1899, 0.8583], ["Zr", 0.2909, 0.6529, 0.8879], ["Zr", 0.8227, 0.0124, 0.8873], ["Zr", 0.0345, 0.3371, 0.7255], ["O", 0.5844, 0.3841, 0.6804], ["O", 0.4741, 0.7448, 0.5609], ["Zr", 0.207, 0.8409, 0.6301], ["O", 0.1239, 0.6291, 0.4561], ["O", 0.7406, 0.0179, 0.9507], ["O", 0.387, 0.857, 0.6437], ["O", 0.1759, 0.443, 0.7531], ["O", 0.9188, 0.7852, 0.7303], ["O", 0.5753, 0.3335, 0.8878], ["O", 0.7143, 0.5948, 0.7136], ["Zr", 0.2677, 0.935, 0.5266], ["Zr", 0.4687, 0.1544, 0.6067], ["O", 0.5791, 0.8978, 0.7251], ["Zr", 0.4388, 0.8045, 0.7071], ["Zr", 0.8752, 0.8163, 0.803], ["O", 0.0765, 0.4709, 0.6679], ["O", 0.4699, 0.4249, 0.7775], ["O", 0.0105, 0.2683, 0.9425], ["O", 0.4435, 0.0026, 0.5705]]}, "structure_after_r2scan_melt": {"lattice_angstrom": [[10.88, 0.0, 0.0], [0.0, 10.88, 0.0], [0.0, 0.0, 30.318]], "sites_fractional": [["Si", 0.9872, 0.9741, 0.4456], ["Si", 0.2811, 0.2827, 0.451], ["Si", 0.0405, 0.5217, 0.4512], ["Si", 0.2292, 0.7406, 0.4457], ["Si", 0.5371, 0.0161, 0.4535], ["Si", 0.7393, 0.2272, 0.4508], ["Si", 0.4915, 0.4915, 0.4515], ["Si", 0.7721, 0.7736, 0.4549], ["Si", 0.1377, 0.3803, 0.404], ["Si", 0.3786, 0.1191, 0.4115], ["Si", 0.1211, 0.8727, 0.3994], ["Si", 0.3811, 0.6283, 0.4057], ["Si", 0.6296, 0.374, 0.4081], ["Si", 0.8825, 0.1263, 0.4065], ["Si", 0.6302, 0.8716, 0.4065], ["Si", 0.8765, 0.6237, 0.4115], ["Si", 0.0031, 0.2549, 0.36], ["Si", 0.2532, 0.0038, 0.3605], ["Si", 0.994, 0.7457, 0.3586], ["Si", 0.2574, 0.5041, 0.3585], ["Si", 0.4989, 0.2497, 0.3617], ["Si", 0.7549, 0.0039, 0.3596], ["Si", 0.5036, 0.7526, 0.3597], ["Si", 0.7521, 0.502, 0.363], ["Si", 0.125, 0.125, 0.314], ["Si", 0.375, 0.375, 0.314], ["Si", 0.125, 0.625, 0.314], ["Si", 0.375, 0.875, 0.314], ["Si", 0.625, 0.125, 0.314], ["Si", 0.875, 0.375, 0.314], ["Si", 0.625, 0.625, 0.314], ["Si", 0.875, 0.875, 0.314], ["Si", 0.0, 0.0, 0.2691], ["Si", 0.25, 0.25, 0.2691], ["Si", 0.0, 0.5, 0.2691], ["Si", 0.25, 0.75, 0.2691], ["Si", 0.5, 0.0, 0.2691], ["Si", 0.75, 0.25, 0.2691], ["Si", 0.5, 0.5, 0.2691], ["Si", 0.75, 0.75, 0.2691], ["Si", 0.125, 0.375, 0.2243], ["Si", 0.375, 0.125, 0.2243], ["Si", 0.125, 0.875, 0.2243], ["Si", 0.375, 0.625, 0.2243], ["Si", 0.625, 0.375, 0.2243], ["Si", 0.875, 0.125, 0.2243], ["Si", 0.625, 0.875, 0.2243], ["Si", 0.875, 0.625, 0.2243], ["Si", 0.0, 0.25, 0.1794], ["Si", 0.25, 0.0, 0.1794], ["Si", 0.0, 0.75, 0.1794], ["Si", 0.25, 0.5, 0.1794], ["Si", 0.5, 0.25, 0.1794], ["Si", 0.75, 0.0, 0.1794], ["Si", 0.5, 0.75, 0.1794], ["Si", 0.75, 0.5, 0.1794], ["Si", 0.125, 0.125, 0.1346], ["Si", 0.375, 0.375, 0.1346], ["Si", 0.125, 0.625, 0.1346], ["Si", 0.375, 0.875, 0.1346], ["Si", 0.625, 0.125, 0.1346], ["Si", 0.875, 0.375, 0.1346], ["Si", 0.625, 0.625, 0.1346], ["Si", 0.875, 0.875, 0.1346], ["Si", 0.9988, 0.002, 0.0889], ["Si", 0.2506, 0.2491, 0.0854], ["Si", 0.003, 0.5004, 0.0875], ["Si", 0.2497, 0.7462, 0.0895], ["Si", 0.5016, 0.0015, 0.0884], ["Si", 0.748, 0.2488, 0.0874], ["Si", 0.5016, 0.4973, 0.0879], ["Si", 0.7513, 0.7434, 0.091], ["Si", 0.1273, 0.3773, 0.0385], ["Si", 0.3859, 0.1276, 0.039], ["Si", 0.1244, 0.8764, 0.0443], ["Si", 0.3739, 0.6153, 0.0437], ["Si", 0.6231, 0.3725, 0.0383], ["Si", 0.8707, 0.1237, 0.0408], ["Si", 0.6245, 0.8684, 0.047], ["Si", 0.8695, 0.6231, 0.0432], ["Si", 0.9722, 0.2737, 0.9965], ["Si", 0.2751, 0.9727, 0.0005], ["Si", 0.9792, 0.7692, 0.0026], ["Si", 0.2806, 0.4803, 0.9907], ["Si", 0.4897, 0.2684, 0.9876], ["Si", 0.7667, 0.9674, 0.0006], ["Si", 0.4791, 0.7617, 0.0012], ["Si", 0.7634, 0.4824, 0.9951], ["O", 0.6687, 0.501, 0.8397], ["Zr", 0.6595, 0.1865, 0.7208], ["O", 0.0187, 0.4758, 0.7861], ["O", 0.1144, 0.7451, 0.7422], ["Zr", 0.7805, 0.44, 0.635], ["O", 0.8391, 0.4934, 0.5646], ["O", 0.475, 0.9163, 0.5885], ["O", 0.4072, 0.0177, 0.8732], ["O", 0.8631, 0.9551, 0.571], ["O", 0.0087, 0.4461, 0.4967], ["O", 0.3421, 0.6844, 0.5528], ["O", 0.2878, 0.815, 0.8917], ["O", 0.8427, 0.2895, 0.6041], ["Zr", 0.4227, 0.8063, 0.8428], ["Zr", 0.8925, 0.8443, 0.8544], ["O", 0.9554, 0.4175, 0.6833], ["Zr", 0.1748, 0.6756, 0.5794], ["O", 0.6669, 0.3593, 0.6778], ["Zr", 0.2113, 0.9896, 0.8897], ["Zr", 0.7899, 0.1339, 0.8207], ["O", 0.4826, 0.2355, 0.7561], ["Zr", 0.7115, 0.7708, 0.6644], ["O", 0.5292, 0.5451, 0.501], ["O", 0.3802, 0.3697, 0.9779], ["O", 0.7959, 0.1291, 0.6799], ["O", 0.1833, 0.8551, 0.5801], ["O", 0.3994, 0.1763, 0.6057], ["Zr", 0.3303, 0.4574, 0.87], ["O", 0.0545, 0.9958, 0.4933], ["O", 0.4755, 0.6263, 0.6296], ["Zr", 0.9215, 0.3559, 0.7517], ["Zr", 0.6039, 0.6247, 0.9038], ["Zr", 0.6185, 0.8707, 0.7552], ["O", 0.2542, 0.5497, 0.9427], ["O", 0.7363, 0.7587, 0.5084], ["O", 0.1871, 0.3546, 0.884], ["O", 0.0406, 0.7007, 0.9602], ["O", 0.5067, 0.4553, 0.9067], ["O", 0.5249, 0.1661, 0.6743], ["Zr", 0.4544, 0.0173, 0.647], ["Zr", 0.3369, 0.3605, 0.7453], ["O", 0.8763, 0.8705, 0.9849], ["Zr", 0.8613, 0.5539, 0.8315], ["O", 0.246, 0.0599, 0.5523], ["O", 0.2814, 0.8293, 0.4846], ["O", 0.4315, 0.3016, 0.849], ["Zr", 0.0172, 0.2921, 0.8849], ["O", 0.0973, 0.119, 0.864], ["Zr", 0.6033, 0.0095, 0.8981], ["O", 0.2033, 0.5958, 0.638], ["O", 0.5968, 0.1366, 0.8429], ["O", 0.375, 0.864, 0.987], ["O", 0.5492, 0.2211, 0.939], ["O", 0.0556, 0.8569, 0.8857], ["O", 0.3815, 0.4057, 0.6716], ["O", 0.6837, 0.0483, 0.7649], ["O", 0.6143, 0.4442, 0.5992], ["Zr", 0.499, 0.3229, 0.6346], ["O", 0.7784, 0.2494, 0.8737], ["O", 0.7988, 0.6948, 0.8732], ["O", 0.6412, 0.1198, 0.4686], ["Zr", 0.0503, 1.0, 0.5576], ["O", 0.3798, 0.4015, 0.5752], ["O", 0.9736, 0.7151, 0.8095], ["O", 0.7915, 0.5109, 0.7667], ["O", 0.8575, 0.8417, 0.6938], ["Zr", 0.475, 0.5498, 0.5648], ["O", 0.8075, 0.6281, 0.6342], ["Zr", 0.8444, 0.1109, 0.6186], ["Zr", 0.9203, 0.3355, 0.5387], ["Zr", 0.8241, 0.672, 0.5656], ["Zr", 0.4123, 0.1285, 0.8115], ["O", 0.5583, 0.732, 0.7968], ["O", 0.6844, 0.7902, 0.5939], ["O", 0.7169, 0.5328, 0.947], ["O", 0.368, 0.7742, 0.7067], ["O", 0.0336, 0.0641, 0.6339], ["O", 0.5773, 0.8344, 0.8814], ["Zr", 0.2669, 0.8698, 0.7502], ["Zr", 0.1599, 0.601, 0.7881], ["O", 0.5309, 0.7005, 0.9569], ["O", 0.9417, 0.4601, 0.8761], ["O", 0.7972, 0.2818, 0.4969], ["O", 0.8711, 0.8859, 0.4595], ["O", 0.2188, 0.0226, 0.9534], ["O", 0.0214, 0.1951, 0.7359], ["Zr", 0.3793, 0.6051, 0.683], ["O", 0.1356, 0.3539, 0.6019], ["O", 0.5917, 0.9195, 0.6832], ["O", 0.2292, 0.2652, 0.502], ["O", 0.7615, 0.2705, 0.7685], ["O", 0.9557, 0.2439, 0.8147], ["O", 0.2099, 0.2749, 0.6931], ["O", 0.9976, 0.6994, 0.5608], ["O", 0.3872, 0.3871, 0.4612], ["Zr", 0.602, 0.319, 0.8809], ["O", 0.7814, 0.8212, 0.7815], ["O", 0.172, 0.5963, 0.8564], ["O", 0.775, 0.9894, 0.8661], ["O", 0.4543, 0.9482, 0.7809], ["O", 0.5102, 0.9565, 0.5047], ["O", 0.8696, 0.3781, 0.9874], ["O", 0.6657, 0.075, 0.5974], ["Zr", 0.0927, 0.1125, 0.7948], ["O", 0.2416, 0.9894, 0.8117], ["Zr", 0.1608, 0.6935, 0.9109], ["Zr", 0.9525, 0.8415, 0.7524], ["Zr", 0.6584, 0.9395, 0.5561], ["O", 0.2183, 0.513, 0.7209], ["O", 0.0031, 0.1752, 0.5551], ["Zr", 0.1315, 0.1059, 0.6875], ["O", 0.1347, 0.634, 0.4673], ["O", 0.6852, 0.9998, 0.9564], ["O", 0.1053, 0.9769, 0.7372], ["O", 0.944, 0.9871, 0.8016], ["O", 0.298, 0.4661, 0.8013], ["O", 0.2927, 0.7417, 0.7968], ["O", 0.4343, 0.6345, 0.8656], ["Zr", 0.3409, 0.9032, 0.5409], ["Zr", 0.2555, 0.2502, 0.566], ["O", 0.6423, 0.6909, 0.7174], ["Zr", 0.1363, 0.4283, 0.664], ["Zr", 0.6141, 0.566, 0.7734], ["O", 0.472, 0.508, 0.7383], ["O", 0.257, 0.2166, 0.7831], ["O", 0.0104, 0.2299, 0.9471], ["O", 0.2985, 0.0157, 0.6828]]}, "structure_after_r2scan": {"lattice_angstrom": [[10.88, 0.0, 0.0], [0.0, 10.88, 0.0], [0.0, 0.0, 30.318]], "sites_fractional": [["Si", 0.9794, 0.9689, 0.447], ["Si", 0.2827, 0.2814, 0.4512], ["Si", 0.0463, 0.5259, 0.456], ["Si", 0.2331, 0.7408, 0.4472], ["Si", 0.5345, 0.0178, 0.4557], ["Si", 0.7394, 0.2267, 0.4516], ["Si", 0.4895, 0.492, 0.454], ["Si", 0.7726, 0.7628, 0.4523], ["Si", 0.1358, 0.3813, 0.4065], ["Si", 0.3812, 0.1223, 0.411], ["Si", 0.1211, 0.87, 0.4013], ["Si", 0.3801, 0.6284, 0.4068], ["Si", 0.6314, 0.3775, 0.4094], ["Si", 0.8804, 0.1247, 0.4057], ["Si", 0.6277, 0.8711, 0.4079], ["Si", 0.8854, 0.6195, 0.4102], ["Si", 0.0041, 0.2545, 0.3611], ["Si", 0.2534, 0.0021, 0.3612], ["Si", 0.996, 0.7448, 0.3586], ["Si", 0.2554, 0.5043, 0.3593], ["Si", 0.5024, 0.2511, 0.3621], ["Si", 0.7511, 0.9996, 0.3603], ["Si", 0.5013, 0.7526, 0.3603], ["Si", 0.7551, 0.4998, 0.3621], ["Si", 0.125, 0.125, 0.314], ["Si", 0.375, 0.375, 0.314], ["Si", 0.125, 0.625, 0.314], ["Si", 0.375, 0.875, 0.314], ["Si", 0.625, 0.125, 0.314], ["Si", 0.875, 0.375, 0.314], ["Si", 0.625, 0.625, 0.314], ["Si", 0.875, 0.875, 0.314], ["Si", 0.0, 0.0, 0.2691], ["Si", 0.25, 0.25, 0.2691], ["Si", 0.0, 0.5, 0.2691], ["Si", 0.25, 0.75, 0.2691], ["Si", 0.5, 0.0, 0.2691], ["Si", 0.75, 0.25, 0.2691], ["Si", 0.5, 0.5, 0.2691], ["Si", 0.75, 0.75, 0.2691], ["Si", 0.125, 0.375, 0.2243], ["Si", 0.375, 0.125, 0.2243], ["Si", 0.125, 0.875, 0.2243], ["Si", 0.375, 0.625, 0.2243], ["Si", 0.625, 0.375, 0.2243], ["Si", 0.875, 0.125, 0.2243], ["Si", 0.625, 0.875, 0.2243], ["Si", 0.875, 0.625, 0.2243], ["Si", 0.0, 0.25, 0.1794], ["Si", 0.25, 0.0, 0.1794], ["Si", 0.0, 0.75, 0.1794], ["Si", 0.25, 0.5, 0.1794], ["Si", 0.5, 0.25, 0.1794], ["Si", 0.75, 0.0, 0.1794], ["Si", 0.5, 0.75, 0.1794], ["Si", 0.75, 0.5, 0.1794], ["Si", 0.125, 0.125, 0.1346], ["Si", 0.375, 0.375, 0.1346], ["Si", 0.125, 0.625, 0.1346], ["Si", 0.375, 0.875, 0.1346], ["Si", 0.625, 0.125, 0.1346], ["Si", 0.875, 0.375, 0.1346], ["Si", 0.625, 0.625, 0.1346], ["Si", 0.875, 0.875, 0.1346], ["Si", 0.9964, 0.0056, 0.0881], ["Si", 0.2468, 0.2531, 0.0857], ["Si", 0.9992, 0.502, 0.087], ["Si", 0.2453, 0.7491, 0.0888], ["Si", 0.4975, 0.0049, 0.0887], ["Si", 0.7441, 0.2513, 0.0869], ["Si", 0.4988, 0.4997, 0.0878], ["Si", 0.7464, 0.7489, 0.0907], ["Si", 0.1209, 0.3796, 0.0373], ["Si", 0.3745, 0.1267, 0.0396], ["Si", 0.1182, 0.8751, 0.044], ["Si", 0.3683, 0.6212, 0.0432], ["Si", 0.6168, 0.3749, 0.039], ["Si", 0.8663, 0.1248, 0.0403], ["Si", 0.6194, 0.8708, 0.0467], ["Si", 0.8626, 0.6245, 0.0437], ["Si", 0.964, 0.2767, 0.9957], ["Si", 0.2664, 0.9751, 0.9995], ["Si", 0.9662, 0.771, 0.0019], ["Si", 0.2733, 0.484, 0.9916], ["Si", 0.4765, 0.268, 0.9902], ["Si", 0.7563, 0.9701, 0.9994], ["Si", 0.4744, 0.7681, 0.0021], ["Si", 0.7561, 0.4882, 0.9943], ["O", 0.6545, 0.5107, 0.8422], ["Zr", 0.6353, 0.1941, 0.724], ["O", 0.0027, 0.4792, 0.7854], ["O", 0.0877, 0.7521, 0.7418], ["Zr", 0.7737, 0.4417, 0.6361], ["O", 0.8413, 0.4936, 0.5698], ["O", 0.4621, 0.928, 0.5914], ["O", 0.386, 0.0167, 0.872], ["O", 0.841, 0.0015, 0.5689], ["O", 0.0147, 0.4609, 0.5039], ["O", 0.3317, 0.6888, 0.5583], ["O", 0.2732, 0.8126, 0.8918], ["O", 0.8402, 0.2854, 0.6042], ["Zr", 0.4048, 0.8086, 0.8404], ["Zr", 0.8729, 0.8503, 0.855], ["O", 0.9418, 0.4247, 0.6831], ["Zr", 0.1418, 0.6707, 0.5665], ["O", 0.6545, 0.3562, 0.6763], ["Zr", 0.1912, 0.9864, 0.8884], ["Zr", 0.7686, 0.141, 0.8225], ["O", 0.466, 0.2311, 0.7608], ["Zr", 0.6552, 0.7584, 0.6592], ["O", 0.5187, 0.5441, 0.5043], ["O", 0.3663, 0.3686, 0.9801], ["O", 0.7749, 0.1246, 0.6868], ["O", 0.1599, 0.8509, 0.5741], ["O", 0.3739, 0.1822, 0.6092], ["Zr", 0.3162, 0.4615, 0.8703], ["O", 0.0397, 0.9968, 0.4952], ["O", 0.5023, 0.6559, 0.6351], ["Zr", 0.904, 0.3634, 0.7509], ["Zr", 0.593, 0.6294, 0.9034], ["Zr", 0.6115, 0.8727, 0.7548], ["O", 0.2466, 0.5532, 0.9432], ["O", 0.7356, 0.7173, 0.5026], ["O", 0.1736, 0.3564, 0.886], ["O", 0.0254, 0.7016, 0.9596], ["O", 0.4907, 0.4626, 0.9076], ["O", 0.5002, 0.1769, 0.6772], ["Zr", 0.4332, 0.0256, 0.65], ["Zr", 0.317, 0.3578, 0.7492], ["O", 0.8651, 0.8732, 0.9835], ["Zr", 0.85, 0.5628, 0.8329], ["O", 0.2343, 0.0545, 0.5564], ["O", 0.2883, 0.8331, 0.4845], ["O", 0.4143, 0.304, 0.8492], ["Zr", 0.0065, 0.2957, 0.8848], ["O", 0.0836, 0.1217, 0.8638], ["Zr", 0.5843, 0.0073, 0.899], ["O", 0.1394, 0.5989, 0.6244], ["O", 0.5759, 0.1362, 0.8457], ["O", 0.3738, 0.8738, 0.9865], ["O", 0.5299, 0.2198, 0.9408], ["O", 0.0401, 0.8594, 0.8857], ["O", 0.3755, 0.4396, 0.6621], ["O", 0.6694, 0.0505, 0.7669], ["O", 0.602, 0.4453, 0.5987], ["Zr", 0.4854, 0.3243, 0.6326], ["O", 0.756, 0.2601, 0.8729], ["O", 0.7822, 0.7002, 0.8751], ["O", 0.6419, 0.1201, 0.4705], ["Zr", 0.0403, 0.0083, 0.5588], ["O", 0.3695, 0.4019, 0.5725], ["O", 0.9595, 0.7171, 0.8109], ["O", 0.7768, 0.5276, 0.7673], ["O", 0.7913, 0.8312, 0.7048], ["Zr", 0.4629, 0.5516, 0.5672], ["O", 0.7752, 0.6291, 0.6352], ["Zr", 0.825, 0.1157, 0.626], ["Zr", 0.9211, 0.3386, 0.541], ["Zr", 0.8035, 0.6741, 0.563], ["Zr", 0.3932, 0.1225, 0.812], ["O", 0.5424, 0.7369, 0.7963], ["O", 0.6849, 0.8118, 0.5908], ["O", 0.7058, 0.5335, 0.9466], ["O", 0.3337, 0.7698, 0.7035], ["O", 0.0151, 0.073, 0.6347], ["O", 0.5586, 0.8359, 0.8811], ["Zr", 0.2399, 0.8727, 0.7461], ["Zr", 0.1439, 0.6072, 0.7875], ["O", 0.5294, 0.7099, 0.9572], ["O", 0.9285, 0.4614, 0.8755], ["O", 0.8045, 0.2791, 0.497], ["O", 0.865, 0.8789, 0.4613], ["O", 0.2083, 0.0187, 0.9521], ["O", 0.0086, 0.2097, 0.7356], ["Zr", 0.4118, 0.6101, 0.6932], ["O", 0.1342, 0.3467, 0.6093], ["O", 0.5594, 0.9189, 0.6841], ["O", 0.2336, 0.2567, 0.5007], ["O", 0.7417, 0.2818, 0.7691], ["O", 0.9388, 0.2439, 0.8154], ["O", 0.2057, 0.2861, 0.6955], ["O", 0.9665, 0.7298, 0.5565], ["O", 0.3911, 0.3813, 0.461], ["Zr", 0.5773, 0.3162, 0.8838], ["O", 0.7634, 0.823, 0.7902], ["O", 0.1555, 0.5972, 0.8561], ["O", 0.7581, 0.9946, 0.8682], ["O", 0.4402, 0.9477, 0.7808], ["O", 0.5055, 0.9653, 0.5073], ["O", 0.8628, 0.3848, 0.9859], ["O", 0.6386, 0.0958, 0.6043], ["Zr", 0.0728, 0.1137, 0.7947], ["O", 0.2188, 0.9872, 0.8098], ["Zr", 0.1463, 0.692, 0.911], ["Zr", 0.9209, 0.8436, 0.7529], ["Zr", 0.6415, 0.9693, 0.56], ["O", 0.2217, 0.5243, 0.7208], ["O", 0.0371, 0.1961, 0.5531], ["Zr", 0.116, 0.1211, 0.6882], ["O", 0.1416, 0.6392, 0.4747], ["O", 0.673, 0.0037, 0.9561], ["O", 0.0776, 0.9861, 0.7353], ["O", 0.9233, 0.9883, 0.8023], ["O", 0.2734, 0.4654, 0.8017], ["O", 0.2769, 0.7443, 0.7936], ["O", 0.4235, 0.634, 0.8621], ["Zr", 0.3296, 0.8957, 0.5445], ["Zr", 0.2378, 0.2466, 0.566], ["O", 0.5872, 0.6812, 0.7166], ["Zr", 0.1296, 0.4465, 0.6639], ["Zr", 0.5999, 0.568, 0.7797], ["O", 0.4667, 0.4871, 0.7449], ["O", 0.238, 0.2142, 0.7848], ["O", 0.9992, 0.2316, 0.9463], ["O", 0.2769, 0.0179, 0.6872]]}, "definitions": "The barrier for holes is the channel's valence edge less the insulator's, and that for electrons is the insulator's conduction edge less the channel's. By our own rule, the glass's valence edge passes over one filled level for every 20 anions, which in oxides usually puts it 0.2 to 0.7 eV under the highest, and with nitrogen can put it further. Its conduction edge passes over up to as many empty levels that are spread over fewer than ten atoms.", "run_times": ["r²SCAN and HSE06 on the channel's crystal in our DFT code (8 atoms): 26 s on 16 vCPUs (Intel Xeon).", "melt, quench and vibrations of the glass with PET-MAD, 6 runs (99 atoms): 888 to 1,535 s each on 4 vCPUs (AMD EPYC, Intel Xeon).", "r²SCAN relaxation of the glass in our DFT code, 6 runs (99 atoms): 70 to 394 s each on 16 vCPUs (AMD EPYC, Intel Xeon).", "levels of the glass in our DFT code, once with HSE06 and twice with dielectric-dependent PBE0, 6 runs (99 atoms): 195 to 486 s each on 16 vCPUs (AMD EPYC, Intel Xeon).", "melt and quench of the insulator on the channel with PET-MAD, 10 runs (215 atoms): 505 to 852 s each on 16 vCPUs (AMD EPYC, Intel Xeon).", "r²SCAN dynamics of the stack in our DFT code, 390 runs (215 atoms): 417 to 3,353 s each on 16 vCPUs (AMD EPYC, Intel Xeon).", "r²SCAN relaxation of the stack in our DFT code, 20 runs (215 atoms): 92 to 447 s each on 16 vCPUs (AMD EPYC, Intel Xeon)."]}